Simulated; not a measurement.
{"formula": "Sr6CaY2Cu6Ga3O21", "space_group": "Cc", "property": "Bader charges", "method": {"name": "r²SCAN, with Bader's analysis of the density", "program": "our DFT code", "known_error": "In our tests on over 100 crystals, our DFT code's and VASP's mean charges of an element differed by 0.01 e in the median, and by about 0.3 e at most, in perchlorates, where our DFT code's match a calculation with all the electrons."}, "notes": ["Sites are numbered by element in the order of the structure's list, and are given only where an element's atoms differ by 0.05 e or more.", "A Bader charge is not an oxidation state: in a salt it's usually smaller, and in an alloy it also counts how the atoms share the space.", "Our own script averages the atoms' charges, and gives any maximum of the density on a bond between two like atoms of a non-metal or metalloid to those atoms.", "Electrons between the atoms, as in an electride, count as an atom's unless the density has a maximum there.", "The remaining notes are on the crystal's structure and ground state.", "Without a U, r²SCAN can turn an insulating oxide or halide with moments into a metal.", "r²SCAN can give a metal moments that are too large, or that the real one lacks, and can choose the wrong order."], "caution": "The crystal's structure or ground state is in some doubt; see the notes after the results.", "structure": {"cell": {"a": 23.617, "b": 5.434, "c": 16.019, "beta": 103.06}, "sites": [["Sr", "4a", 0, 0.2354, 0], ["Sr", "4a", 0.0002, 0.2354, 0.6676], ["Sr", "4a", 0.0018, 0.2379, 0.3343], ["Sr", "4a", 0.301, 0.2622, 0.4342], ["Sr", "4a", 0.3023, 0.2643, 0.1009], ["Sr", "4a", 0.3027, 0.2649, 0.7682], ["Ca", "4a", 0.1514, 0.2499, 0.3836], ["Y", "4a", 0.1513, 0.2499, 0.0489], ["Y", "4a", 0.1514, 0.2501, 0.7182], ["Cu", "4a", 0.0791, 0.2507, 0.1933], ["Cu", "4a", 0.079, 0.2511, 0.5254], ["Cu", "4a", 0.0795, 0.2497, 0.8595], ["Cu", "4a", 0.2233, 0.2503, 0.9074], ["Cu", "4a", 0.2236, 0.249, 0.2415], ["Cu", "4a", 0.2236, 0.2491, 0.5736], ["Ga", "4a", 0.401, 0.18, 0.3149], ["Ga", "4a", 0.4015, 0.1798, 0.9816], ["Ga", "4a", 0.4015, 0.1796, 0.6486], ["O", "4a", 0.0848, 0.493, 0.946], ["O", "4a", 0.0847, 0.4921, 0.776], ["O", "4a", 0.088, 0.4991, 0.1121], ["O", "4a", 0.0878, 0.0035, 0.7781], ["O", "4a", 0.0877, 0.0068, 0.9474], ["O", "4a", 0.0895, 0.0018, 0.6134], ["O", "4a", 0.213, 0.4984, 0.6545], ["O", "4a", 0.215, 0.4932, 0.9899], ["O", "4a", 0.2149, 0.4967, 0.8205], ["O", "4a", 0.2146, -0.0005, 0.6543], ["O", "4a", 0.218, 0.0082, 0.8204], ["O", "4a", 0.218, 0.0068, 0.9904], ["O", "4a", 0.3268, 0.2865, 0.2681], ["O", "4a", 0.3272, 0.288, 0.6032], ["O", "4a", 0.3281, 0.293, 0.9356], ["O", "4a", 0.4013, 0.1355, 0.099], ["O", "4a", 0.4007, 0.1359, 0.4322], ["O", "4a", 0.4021, 0.1358, 0.7661], ["O", "4a", 0.4759, 0.2863, 0.9857], ["O", "4a", 0.4754, 0.2884, 0.651], ["O", "4a", 0.4746, 0.2929, 0.3182]], "relaxed_in": "r²SCAN", "starting_structure": "a calculated one from the Materials Project"}, "values": {"mean_charges_e": {"Sr": 1.61, "Ca": 1.58, "Y": 2.23, "Cu": 1.11, "Ga": 1.84, "O": -1.33}, "charges_of_unlike_sites_e": {"O1": -1.26, "O2": -1.26, "O3": -1.28, "O4": -1.27, "O5": -1.27, "O6": -1.28, "O7": -1.28, "O8": -1.27, "O9": -1.27, "O10": -1.28, "O11": -1.26, "O12": -1.26, "O13": -1.41, "O14": -1.41, "O15": -1.41, "O16": -1.4, "O17": -1.4, "O18": -1.4, "O19": -1.41, "O20": -1.41, "O21": -1.41}, "mean_basin_volumes_Å3": {"Sr": 16.2, "Ca": 10.9, "Y": 11.8, "Cu": 9.7, "Ga": 9.7, "O": 13.4}}, "ground_state": {"method": "r²SCAN", "program": "our DFT code", "energy_above_hull_meV_per_atom": 3, "magnetic_order": "antiferromagnetic", "kind_of_order_is_decided_in_this_method": false}, "notes_on_the_results": {"notes": ["The remaining notes are on the crystal's structure and ground state.", "The magnetic order is undecided, since the lowest states are too close to rank with confidence."]}, "run_times": {"this_property": ["Our DFT code, r²SCAN single point with Bader charges (78 atoms, 108 k-points, spin-polarised): 25 min on 32 vCPUs (Intel Xeon)."]}}